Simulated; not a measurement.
{"material": "amorphous SiO₂/largely crystalline HfO₂ with an oxide layer of 50% Ta and 50% W, at 3.6×10¹⁴ cations/cm²", "family": "thinner and thicker dipole layers between amorphous silica and largely crystalline hafnia", "design": {"dopant": "W", "codopant": "Ta", "share": 50, "cations": 4}, "added_cations_1e14_per_cm2": {"Ta": 1.81, "W": 1.81}, "method": "Learned potentials made this structure. NEP89 quenched the two films, and PET-MAD relaxed them, and then, with every mass set to 25 u, melted the middle of the stack at 5000 K, held it at 3200 K for 4.5 ps, cooled it to 1400 K in 9 ps and then to 100 K, and relaxed it. r²SCAN at 500 eV (PAW, Γ point, dipole correction) then relaxed it for up to 12 steps, towards 0.12 eV/Å. Atoms tagged 0 stayed where the potentials put them, and those tagged 2 moved as one body. The undoped stacks' and crystalline oxides' values were calculated beforehand in the DFT code, with the same PAW files. A threshold shift is the vacuum step of a blank, which is the same stack with a layer of HfO₂, less this stack's. The blank's layer has as many cations as this one. What HSE06 adds to the blank is taken from a blank with eight. No cell was tested for whether bonds still join the silica to the hafnia.", "check_against_measurements": "At this dose the method failed its check. With La, Al and Y, mean shifts from the blank were 0.165 V off, where predicting no shift gives 0.166, though the three came out in the measured order. From the stack with no layer, which wasn't the check's zero, they were 0.05 V off. The measured values were interpolated or scaled from other doses, and the other elements and quantities are unchecked at this one. Measured with Ta alone, in other stacks: about +0.1 V from a cap of unknown dose (Sato et al., VLSI Symposium 2008). No measured shift was compared for W.", "limits": "There is no silicon channel, gate metal or fixed charge, and the layer was put at the interface by hand. The potentials have no explicit long-range electrostatics. PET-MAD's energies favour large dipoles more than r²SCAN's do, so it probably exaggerates differences between layers. The slab's free faces can set its gap. The melt's height is fixed by an assumed volume for each oxide, which the added thickness mostly repeats.", "note": "This is one small glass. Its step scatters from glass to glass by 0.6 to 1.2 V, depending on the layer, so only the mean of many is a prediction. A state's shares are as the DFT code divides it among the atoms, and another division would give other shares.", "zero_of_the_shifts": "The blank only adds HfO₂ to HfO₂, which should shift nothing, yet its vacuum step lies 0.21 ± 0.05 V from that of the stack with no layer, for an unknown cause. So the zero of these shifts is unsure by about that much, and those from the blank were mostly more negative than the measured ones. This layer's mean shift is negative from the blank and positive from the stack with no layer, so the calculation doesn't show which way it moves a threshold.", "threshold_shift_of_all_cells_V": {"mean": -0.165, "standard_error": 0.078, "cells": 126, "mean_from_the_stack_with_no_layer": 0.047}, "r2SCAN": {"vacuum_step_hafnia_less_silica_eV": -1.719, "slab_gap_eV": 2.912, "highest_filled_state_shares": {"Si": 0.0, "O": 0.95, "Hf": 0.05, "Ta": 0.0, "W": 0.0}, "lowest_empty_state_shares": {"Si": 0.02, "O": 0.41, "Hf": 0.03, "Ta": 0.03, "W": 0.51}, "threshold_shift_V": -0.253, "largest_force_left_eV_per_angstrom": 0.095, "dopants": {"Ta": {"effective_coordination_number": 3.96, "oxygen_bond_angstrom": 1.857, "share_of_its_oxygens_on_Si": 0.38, "share_of_its_oxygens_on_Hf": 0.38}, "W": {"effective_coordination_number": 4.68, "oxygen_bond_angstrom": 1.846, "share_of_its_oxygens_on_Si": 0.5, "share_of_its_oxygens_on_Hf": 0.3}}, "Si_O_Si_bridges": 43, "oxygens_on_one_Si": 12, "O_O_bonds": 0}, "structure_from_the_learned_potentials": {"cell_angstrom": [10.5, 10.5, 28.0], "elements": "Si O O O O O Si Si Si O O Si O O O O Si O Si O O Si Si O O O Si O O Si O O Si Si O Si O Si O O Si Si Si O O O O O Si O O O O O O O O O Si O O O Si O Si O Si O O O Si O Hf Hf Hf O O O O O O O O O O O O Hf Hf Hf O O Hf Hf Hf O Hf Hf O Hf Hf O O O O O Hf O O O Hf Hf O Hf O O O Hf O Hf O O O O O O O O Hf O O O O O O Hf Hf Hf O Hf O O O O O O O Ta Ta O O O O O W W O O O", "tags": "111000101110100101011000000101000111100011001001010100101011011010010101222211222112211111121122212121211122111121112212211112222212212122211122111111111111111", "positions_angstrom": [[9.166, 5.316, 11.267], [8.938, 5.426, 9.677], [5.528, 8.825, 9.797], [1.648, 9.165, 5.407], [3.771, 7.743, 5.029], [7.476, 1.032, 5.67], [3.694, 3.983, 13.077], [8.667, 5.42, 8.083], [9.715, 7.053, 13.715], [3.505, 1.827, 10.406], [7.817, 4.634, 11.903], [5.131, 8.196, 5.816], [6.588, 9.583, 12.389], [7.151, 5.95, 7.963], [3.136, 3.356, 6.972], [5.646, 8.327, 14.526], [9.757, 3.975, 6.061], [9.331, 6.669, 12.15], [4.71, 3.02, 6.944], [5.836, 3.128, 11.098], [1.79, 4.138, 9.309], [0.182, 9.459, 6.023], [2.316, 7.725, 5.725], [6.136, 0.165, 7.692], [9.752, 8.157, 5.686], [8.655, 4.036, 7.249], [6.038, 0.501, 6.133], [3.32, 9.69, 11.038], [9.465, 2.635, 5.256], [1.472, 3.842, 10.889], [4.958, 1.707, 6.006], [1.26, 6.576, 5.306], [10.224, 6.617, 5.871], [4.222, 8.397, 10.683], [4.599, 2.309, 17.336], [5.072, 2.212, 10.02], [0.221, 8.334, 14.061], [5.891, 5.716, 6.974], [1.317, 1.88, 8.274], [0.708, 3.971, 6.778], [5.35, 10.222, 8.986], [6.513, 3.815, 12.417], [0.189, 0.71, 8.433], [9.818, 6.382, 7.442], [8.275, 8.165, 13.77], [0.458, 9.828, 7.599], [9.933, 0.17, 5.307], [3.744, 10.477, 8.668], [9.016, 1.282, 6.024], [1.125, 2.309, 11.319], [6.062, 6.858, 5.8], [1.259, 0.097, 9.904], [9.345, 1.273, 7.644], [4.539, 5.926, 7.866], [3.438, 7.376, 9.716], [2.402, 7.455, 7.336], [9.274, 9.899, 12.011], [9.585, 5.311, 5.133], [2.858, 0.351, 9.989], [2.77, 4.284, 11.78], [4.741, 8.423, 7.387], [4.665, 7.806, 12.114], [5.288, 8.93, 13.113], [5.104, 2.772, 8.489], [8.056, 9.638, 13.051], [5.697, 9.625, 5.31], [1.774, 3.389, 7.843], [0.107, 4.567, 11.378], [5.662, 4.224, 6.375], [5.18, 4.624, 12.983], [3.788, 7.325, 8.142], [5.857, 0.81, 10.081], [4.408, 4.529, 22.531], [7.908, 9.782, 22.549], [6.157, 1.865, 21.434], [7.908, 0.75, 21.157], [2.604, 7.896, 19.18], [5.017, 7.83, 17.113], [6.159, 8.487, 22.918], [4.408, 3.276, 20.946], [7.911, 8.531, 20.964], [7.839, 7.431, 17.24], [3.928, 5.108, 17.994], [6.155, 5.676, 22.964], [6.154, 0.43, 22.97], [2.85, 4.418, 14.391], [6.274, 2.012, 19.235], [9.749, 6.464, 17.197], [4.472, 8.614, 18.825], [5.622, 6.002, 17.635], [6.119, 7.277, 19.333], [4.408, 0.749, 21.149], [7.101, 7.313, 15.365], [9.512, 0.708, 17.693], [4.407, 9.783, 22.546], [0.907, 0.75, 21.15], [0.907, 4.53, 22.536], [8.01, 3.388, 18.745], [4.41, 8.529, 20.963], [6.021, 0.781, 17.656], [7.906, 4.529, 22.535], [6.292, 5.637, 15.81], [2.657, 0.433, 22.967], [1.083, 0.177, 17.991], [6.134, 9.853, 19.126], [10.174, 3.303, 14.798], [2.659, 7.119, 21.443], [9.654, 3.237, 22.91], [9.486, 9.818, 19.137], [0.875, 5.336, 16.56], [4.501, 3.485, 18.903], [0.774, 8.747, 18.814], [9.66, 8.489, 22.92], [7.794, 8.702, 18.856], [9.473, 2.035, 19.173], [7.983, 2.19, 16.848], [7.908, 6.004, 21.151], [9.657, 1.868, 21.438], [2.593, 9.996, 15.305], [9.659, 7.12, 21.444], [2.659, 5.678, 22.964], [4.072, 10.364, 17.853], [9.736, 7.299, 19.178], [9.326, 1.964, 12.586], [2.783, 2.267, 19.235], [2.659, 3.238, 22.902], [0.903, 3.277, 20.952], [9.658, 0.432, 22.971], [2.658, 1.866, 21.433], [7.907, 3.277, 20.949], [9.016, 4.825, 18.005], [9.657, 5.678, 22.964], [0.909, 6.002, 21.15], [9.033, 6.41, 15.136], [0.908, 8.528, 20.962], [8.511, 2.111, 14.693], [0.907, 9.784, 22.545], [6.158, 7.12, 21.443], [6.156, 3.235, 22.903], [2.726, 1.256, 17.563], [6.318, 4.513, 18.837], [4.196, 10.139, 13.325], [4.409, 6.002, 21.146], [2.658, 8.49, 22.916], [5.252, 0.818, 15.475], [0.529, 5.928, 13.784], [9.658, 1.046, 9.902], [0.809, 9.954, 14.729], [1.02, 4.596, 14.909], [2.59, 1.926, 15.62], [7.773, 10.177, 17.307], [3.914, 2.338, 13.342], [1.025, 0.318, 13.125], [0.332, 8.215, 16.953], [10.33, 0.961, 11.562], [3.792, 0.95, 14.548], [7.044, 2.944, 13.685], [8.068, 0.25, 14.216], [10.194, 0.643, 15.7]]}, "structure_after_r2SCAN": {"cell_angstrom": [10.5, 10.5, 28.0], "elements": "Si O O O O O Si Si Si O O Si O O O O Si O Si O O Si Si O O O Si O O Si O O Si Si O Si O Si O O Si Si Si O O O O O Si O O O O O O O O O Si O O O Si O Si O Si O O O Si O Hf Hf Hf O O O O O O O O O O O O Hf Hf Hf O O Hf Hf Hf O Hf Hf O Hf Hf O O O O O Hf O O O Hf Hf O Hf O O O Hf O Hf O O O O O O O O Hf O O O O O O Hf Hf Hf O Hf O O O O O O O Ta Ta O O O O O W W O O O", "tags": "111000101110100101011000000101000111100011001001010100101011011010010101222211222112211111121122212121211122111121112212211112222212212122211122111111111111111", "positions_angstrom": [[9.226, 5.372, 11.242], [8.971, 5.436, 9.661], [5.533, 8.827, 9.785], [1.648, 9.165, 5.407], [3.771, 7.743, 5.029], [7.476, 1.032, 5.67], [3.785, 4.091, 13.001], [8.667, 5.42, 8.083], [9.835, 7.143, 13.64], [3.541, 1.83, 10.417], [7.888, 4.688, 11.882], [5.131, 8.196, 5.816], [6.713, 9.584, 12.264], [7.151, 5.95, 7.963], [3.136, 3.356, 6.972], [5.788, 8.445, 14.458], [9.757, 3.975, 6.061], [9.385, 6.741, 12.099], [4.71, 3.02, 6.944], [5.9, 3.155, 11.063], [1.82, 4.177, 9.276], [0.182, 9.459, 6.023], [2.316, 7.725, 5.725], [6.136, 0.165, 7.692], [9.752, 8.157, 5.686], [8.655, 4.036, 7.249], [6.038, 0.501, 6.133], [3.322, 9.686, 11.033], [9.465, 2.635, 5.256], [1.53, 3.917, 10.86], [4.958, 1.707, 6.006], [1.26, 6.576, 5.306], [10.224, 6.617, 5.871], [4.231, 8.4, 10.679], [4.757, 2.482, 17.24], [5.104, 2.222, 10.018], [0.378, 8.404, 13.943], [5.891, 5.716, 6.974], [1.317, 1.88, 8.274], [0.708, 3.971, 6.778], [5.358, 10.228, 8.987], [6.573, 3.879, 12.366], [0.189, 0.71, 8.433], [9.818, 6.382, 7.442], [8.414, 8.269, 13.727], [0.458, 9.828, 7.599], [9.933, 0.17, 5.307], [3.751, 10.483, 8.671], [9.016, 1.282, 6.024], [1.195, 2.385, 11.286], [6.062, 6.858, 5.8], [1.278, 0.118, 9.922], [9.345, 1.273, 7.644], [4.539, 5.926, 7.866], [3.445, 7.378, 9.72], [2.402, 7.455, 7.336], [9.385, 9.968, 11.971], [9.585, 5.311, 5.133], [2.881, 0.364, 9.997], [2.847, 4.371, 11.71], [4.741, 8.423, 7.387], [4.716, 7.852, 12.112], [5.407, 9.001, 13.034], [5.104, 2.772, 8.489], [8.146, 9.715, 12.985], [5.697, 9.625, 5.31], [1.774, 3.389, 7.843], [0.17, 4.636, 11.356], [5.662, 4.224, 6.375], [5.263, 4.742, 12.89], [3.788, 7.325, 8.142], [5.874, 0.812, 10.08], [4.596, 4.711, 22.434], [8.096, 9.964, 22.452], [6.345, 2.047, 21.337], [8.096, 0.932, 21.06], [2.79, 8.071, 19.084], [5.247, 7.997, 17.024], [6.347, 8.67, 22.821], [4.597, 3.458, 20.849], [8.099, 8.713, 20.867], [8.036, 7.596, 17.17], [4.089, 5.297, 17.955], [6.343, 5.859, 22.867], [6.342, 0.613, 22.873], [2.954, 4.534, 14.313], [6.432, 2.179, 19.142], [9.934, 6.616, 17.114], [4.655, 8.783, 18.723], [5.791, 6.15, 17.57], [6.305, 7.45, 19.246], [4.596, 0.931, 21.052], [7.246, 7.455, 15.322], [9.679, 0.861, 17.605], [4.595, 9.966, 22.449], [1.095, 0.932, 21.053], [1.095, 4.713, 22.44], [8.173, 3.538, 18.646], [4.598, 8.711, 20.866], [6.19, 0.958, 17.55], [8.094, 4.711, 22.438], [6.468, 5.76, 15.755], [2.845, 0.616, 22.87], [1.256, 0.336, 17.888], [6.302, 10.031, 19.026], [10.276, 3.383, 14.779], [2.847, 7.301, 21.346], [9.842, 3.419, 22.813], [9.669, 9.973, 19.035], [1.021, 5.463, 16.475], [4.668, 3.648, 18.812], [0.962, 8.913, 18.704], [9.848, 8.672, 22.823], [7.961, 8.882, 18.764], [9.651, 2.203, 19.07], [8.1, 2.325, 16.783], [8.096, 6.187, 21.054], [9.845, 2.05, 21.341], [2.759, 10.093, 15.19], [9.847, 7.302, 21.348], [2.847, 5.86, 22.867], [4.23, 10.52, 17.766], [9.961, 7.457, 19.074], [9.414, 2.033, 12.572], [2.961, 2.424, 19.153], [2.847, 3.42, 22.805], [1.091, 3.459, 20.855], [9.847, 0.615, 22.874], [2.846, 2.048, 21.336], [8.095, 3.46, 20.852], [9.163, 4.993, 17.922], [9.845, 5.86, 22.867], [1.097, 6.184, 21.053], [9.174, 6.535, 15.087], [1.096, 8.71, 20.866], [8.597, 2.2, 14.603], [1.096, 9.966, 22.448], [6.346, 7.302, 21.346], [6.344, 3.418, 22.806], [2.903, 1.416, 17.486], [6.488, 4.673, 18.759], [4.378, 10.265, 13.222], [4.597, 6.184, 21.049], [2.846, 8.672, 22.82], [5.386, 0.969, 15.388], [0.61, 5.986, 13.698], [9.715, 1.108, 9.898], [0.951, 9.999, 14.688], [1.125, 4.679, 14.84], [2.729, 2.029, 15.534], [7.939, 10.328, 17.221], [4.027, 2.457, 13.252], [1.131, 0.395, 13.084], [0.524, 8.389, 16.824], [10.426, 1.024, 11.546], [3.925, 1.056, 14.448], [7.096, 3.02, 13.645], [8.097, 0.346, 14.13], [10.29, 0.701, 15.591]]}, "run_times": ["melt and quench of 2 cells with the learned potential PET-MAD, 64 runs (159 atoms): 2,509 to 5,052 s each on 4 vCPUs (AMD EPYC, Intel Xeon).", "r²SCAN relaxation, 128 runs (159 atoms): 104 to 680 s each on 16 vCPUs (AMD EPYC, Intel Xeon).", "HSE06 single point, 4 runs (159 atoms): 399 to 726 s each on 16 vCPUs (AMD EPYC)."]}